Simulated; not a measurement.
{"formula": "Ca4Y2Al7Cr2SiO24", "space_group": "P1", "property": "relaxed structure and formation energy", "method": {"name": "r²SCAN+U (U = 1 eV on Cr)", "program": "dft", "known_error": "On oxides and halides with a U in our tests, it missed measured formation enthalpies by 0.03 eV per atom and volumes by 1% on average. Its competing phases and elements may have used any of our builds. Put on one zero, their energies agreed within 0.13 meV per atom in nine of ten, but about one magnetic run in fifty ended in another state."}, "notes": ["A learned potential took the relaxation's first steps, and DFT finished it. No distortion of lower symmetry was looked for, except any that an order of spins or orbitals brings, so the crystal may be unstable against one.", "The hull is built from a list of measured and predicted phases of these elements, in the same method. Most of those were relaxed by a learned potential and then loosely by DFT, which in a few left the potential's cell as it was.", "The energies of the metals with a U, and of O₂, F₂ and Cl₂, each have a shift that is fitted to measured formation enthalpies.", "A label such as Ca1 counts that element's sites, in the structure's order.", "r²SCAN+U can choose the wrong magnetic order, or give one to a crystal that really has none."], "caution": "Some of these results are doubtful; see the notes after them.", "structure": {"cell": {"a": 10.398, "b": 10.424, "c": 10.414, "alpha": 109.45, "beta": 109.16, "gamma": 109.63}, "sites": [["Ca", "1a", 0, 0, 0], ["Ca", "1a", 0.0011, 0.1284, 0.3816], ["Ca", "1a", 0.2517, 0.6374, 0.1346], ["Ca", "1a", 0.502, 0.1358, 0.887], ["Ca", "1a", 0.5051, 0.5087, 0.0113], ["Ca", "1a", 0.7493, 0.253, 0.5012], ["Ca", "1a", 0.8753, 0.5098, 0.1331], ["Ca", "1a", 0.8785, 0.0033, 0.6361], ["Y", "1a", 0.255, 0.7632, 0.5122], ["Y", "1a", 0.376, 0.2501, 0.3794], ["Y", "1a", 0.3787, 0.762, 0.8812], ["Y", "1a", 0.7522, 0.6273, 0.6273], ["Al", "1a", 0.0012, 0.5088, 0.5111], ["Al", "1a", 0.0014, 0.6353, 0.8857], ["Al", "1a", 0.1242, 0.88, 0.2537], ["Al", "1a", 0.1303, 0.8843, 0.7582], ["Al", "1a", 0.2532, 0.1279, 0.6268], ["Al", "1a", 0.2538, 0.2523, 0.003], ["Al", "1a", 0.3745, 0.0062, 0.1301], ["Al", "1a", 0.3777, 0.5092, 0.6306], ["Al", "1a", 0.4981, 0.0043, 0.5042], ["Al", "1a", 0.5041, 0.6306, 0.3836], ["Al", "1a", 0.6267, 0.3799, 0.2568], ["Al", "1a", 0.6265, 0.884, 0.7577], ["Al", "1a", 0.7454, 0.1314, 0.1297], ["Al", "1a", 0.874, 0.2512, 0.8815], ["Cr", "1a", 0.1233, 0.3785, 0.2524], ["Cr", "1a", 0.1258, 0.3794, 0.7579], ["Cr", "1a", 0.6262, 0.379, 0.7564], ["Cr", "1a", 0.6275, 0.882, 0.2609], ["Si", "1a", 0.7522, 0.7569, 0.0064], ["Si", "1a", 0.8779, 0.7554, 0.3843], ["O", "1a", 0.004, 0.7758, 0.8269], ["O", "1a", 0.0176, 0.3682, 0.5668], ["O", "1a", 0.0225, 0.7697, 0.3467], ["O", "1a", 0.028, 0.3931, 0.0786], ["O", "1a", 0.0453, 0.6858, 0.0779], ["O", "1a", 0.0533, 0.4994, 0.3615], ["O", "1a", 0.1122, 0.061, 0.8534], ["O", "1a", 0.1176, 0.1933, 0.6476], ["O", "1a", 0.1418, 0.5768, 0.8677], ["O", "1a", 0.1488, 0.7022, 0.6587], ["O", "1a", 0.2057, 0.0793, 0.4327], ["O", "1a", 0.2098, 0.2708, 0.1598], ["O", "1a", 0.2248, 0.9985, 0.1767], ["O", "1a", 0.229, 0.3655, 0.4341], ["O", "1a", 0.2346, 0.3933, 0.9455], ["O", "1a", 0.244, 0.9788, 0.672], ["O", "1a", 0.3018, 0.8633, 0.359], ["O", "1a", 0.3052, 0.5756, 0.339], ["O", "1a", 0.3205, 0.9561, 0.935], ["O", "1a", 0.3227, 0.5009, 0.7733], ["O", "1a", 0.4256, 0.7021, 0.6743], ["O", "1a", 0.43, 0.863, 0.136], ["O", "1a", 0.4475, 0.2875, 0.7692], ["O", "1a", 0.4499, 0.3074, 0.0639], ["O", "1a", 0.51, 0.9581, 0.6529], ["O", "1a", 0.5117, 0.6857, 0.2409], ["O", "1a", 0.5238, 0.1999, 0.2725], ["O", "1a", 0.5267, 0.4616, 0.6353], ["O", "1a", 0.5417, 0.1988, 0.5542], ["O", "1a", 0.543, 0.4769, 0.3747], ["O", "1a", 0.6067, 0.9767, 0.9377], ["O", "1a", 0.6182, 0.7687, 0.0559], ["O", "1a", 0.6407, 0.9914, 0.4489], ["O", "1a", 0.6448, 0.7758, 0.5803], ["O", "1a", 0.7126, 0.2878, 0.1468], ["O", "1a", 0.7115, 0.5755, 0.958], ["O", "1a", 0.7292, 0.3057, 0.8711], ["O", "1a", 0.7344, 0.5761, 0.2554], ["O", "1a", 0.7353, 0.7894, 0.8597], ["O", "1a", 0.744, 0.0727, 0.2712], ["O", "1a", 0.8048, 0.4818, 0.7406], ["O", "1a", 0.8078, 0.465, 0.459], ["O", "1a", 0.822, 0.0603, 0.8415], ["O", "1a", 0.8301, 0.8888, 0.3751], ["O", "1a", 0.9286, 0.7922, 0.5653], ["O", "1a", 0.9317, 0.8871, 0.1487], ["O", "1a", 0.9344, 0.2697, 0.7442], ["O", "1a", 0.9497, 0.1964, 0.1807]], "relaxed_in": "r²SCAN+U (U = 1 eV on Cr)", "before_relaxation": {"source": "a calculated one from the Materials Project", "space_group": "P1", "cell": {"a": 10.515, "b": 10.533, "c": 10.534, "alpha": 109.44, "beta": 109.22, "gamma": 109.58}, "sites": [["Ca", "1a", 0, 0, 0], ["Ca", "1a", 0.0017, 0.1271, 0.3803], ["Ca", "1a", 0.2517, 0.6346, 0.1331], ["Ca", "1a", 0.5021, 0.1331, 0.8851], ["Ca", "1a", 0.5054, 0.5056, 0.0084], ["Ca", "1a", 0.7495, 0.2527, 0.5023], ["Ca", "1a", 0.8756, 0.5077, 0.1312], ["Ca", "1a", 0.8776, 0.0023, 0.6335], ["Y", "1a", 0.2555, 0.7622, 0.5111], ["Y", "1a", 0.3768, 0.2495, 0.3789], ["Y", "1a", 0.3795, 0.7608, 0.8802], ["Y", "1a", 0.7531, 0.6275, 0.6266], ["Al", "1a", 0.0006, 0.5078, 0.5095], ["Al", "1a", 0.0028, 0.6353, 0.8854], ["Al", "1a", 0.1261, 0.8792, 0.2532], ["Al", "1a", 0.1308, 0.8831, 0.7577], ["Al", "1a", 0.2531, 0.1261, 0.6258], ["Al", "1a", 0.2545, 0.251, 0.0023], ["Al", "1a", 0.3758, 0.006, 0.1301], ["Al", "1a", 0.3784, 0.5082, 0.6301], ["Al", "1a", 0.4993, 0.003, 0.5038], ["Al", "1a", 0.5054, 0.6313, 0.384], ["Al", "1a", 0.6269, 0.3785, 0.2557], ["Al", "1a", 0.6266, 0.8831, 0.7563], ["Al", "1a", 0.7461, 0.1291, 0.1275], ["Al", "1a", 0.8744, 0.2497, 0.8801], ["Cr", "1a", 0.1246, 0.3781, 0.2524], ["Cr", "1a", 0.1261, 0.3787, 0.7564], ["Cr", "1a", 0.6267, 0.3783, 0.7552], ["Cr", "1a", 0.6284, 0.8803, 0.2579], ["Si", "1a", 0.753, 0.7551, 0.0045], ["Si", "1a", 0.8773, 0.7535, 0.3819], ["O", "1a", 0.0045, 0.7746, 0.8251], ["O", "1a", 0.0176, 0.3671, 0.5644], ["O", "1a", 0.0223, 0.7679, 0.3452], ["O", "1a", 0.0285, 0.3917, 0.0767], ["O", "1a", 0.0473, 0.6852, 0.0775], ["O", "1a", 0.0524, 0.4978, 0.3599], ["O", "1a", 0.1124, 0.0594, 0.8536], ["O", "1a", 0.1164, 0.1896, 0.6451], ["O", "1a", 0.1436, 0.5778, 0.8676], ["O", "1a", 0.1487, 0.701, 0.6565], ["O", "1a", 0.2064, 0.078, 0.432], ["O", "1a", 0.2118, 0.2698, 0.1596], ["O", "1a", 0.2266, 0.9984, 0.1772], ["O", "1a", 0.2296, 0.3644, 0.4341], ["O", "1a", 0.2356, 0.3923, 0.9457], ["O", "1a", 0.2438, 0.9774, 0.6717], ["O", "1a", 0.3024, 0.8623, 0.3587], ["O", "1a", 0.3067, 0.5768, 0.339], ["O", "1a", 0.3207, 0.9537, 0.9344], ["O", "1a", 0.3238, 0.4994, 0.7724], ["O", "1a", 0.4263, 0.7006, 0.6738], ["O", "1a", 0.4315, 0.8627, 0.1349], ["O", "1a", 0.4475, 0.2845, 0.7689], ["O", "1a", 0.4504, 0.3055, 0.063], ["O", "1a", 0.5086, 0.9562, 0.652], ["O", "1a", 0.5126, 0.685, 0.2406], ["O", "1a", 0.5244, 0.1998, 0.2728], ["O", "1a", 0.5268, 0.4605, 0.6334], ["O", "1a", 0.5419, 0.1976, 0.5538], ["O", "1a", 0.5447, 0.4777, 0.3741], ["O", "1a", 0.6069, 0.9746, 0.9356], ["O", "1a", 0.6181, 0.7649, 0.0517], ["O", "1a", 0.6424, 0.9939, 0.4509], ["O", "1a", 0.6453, 0.7753, 0.5808], ["O", "1a", 0.712, 0.285, 0.1454], ["O", "1a", 0.7122, 0.574, 0.9561], ["O", "1a", 0.7301, 0.3035, 0.8713], ["O", "1a", 0.7343, 0.5741, 0.252], ["O", "1a", 0.7374, 0.7887, 0.8587], ["O", "1a", 0.7448, 0.0723, 0.2702], ["O", "1a", 0.8063, 0.4825, 0.7402], ["O", "1a", 0.8078, 0.4643, 0.4575], ["O", "1a", 0.8217, 0.0586, 0.8391], ["O", "1a", 0.8293, 0.8864, 0.3721], ["O", "1a", 0.9272, 0.7913, 0.5628], ["O", "1a", 0.9327, 0.8849, 0.1472], ["O", "1a", 0.9344, 0.269, 0.7433], ["O", "1a", 0.9493, 0.1919, 0.1786]]}}, "values": {"formation_energy_eV_per_atom": -3.241, "energy_above_hull_meV_per_atom": 49, "band_gap_eV": 0.36, "gap_is_direct": false, "least_direct_gap_eV": 0.4, "density_g_per_cm3": 3.98, "volume_Å3_per_atom": 10.88, "magnetic_order": "ferromagnetic", "kind_of_order_is_decided_in_this_method": false, "net_moment_μB_per_formula_unit": 3.0, "dimensions_of_bonding": 3, "is_polar": true, "nearest_neighbours_Å": {"Si–O": 1.63, "Al–O": 1.73, "Cr–O": 1.81, "Y–O": 2.25, "Ca–O": 2.28}, "neighbours": {"Ca1, Ca2, Ca3, Ca4, Ca5, Ca6, Ca7 and Ca8": "8 O at 2.28 to 2.61 Å", "Y1, Y2, Y3 and Y4": "8 O at 2.25 to 2.55 Å", "Al1, Al2, Al5, Al6, Al7, Al8, Al9, Al10, Al13 and Al14": "4 O at 1.73 to 1.82 Å [AlO₄ tetrahedron, angles 98 to 119°]", "Al3, Al4, Al11 and Al12": "6 O at 1.88 to 2.01 Å [AlO₆ octahedron, angles 86 to 94°]", "Cr1 and Cr2": "6 O at 1.81 to 1.93 Å [CrO₆ octahedron, angles 85 to 92°]", "Cr3 and Cr4": "6 O at 1.84 to 2.02 Å [CrO₆ octahedron, angles 86 to 94°]", "Si1 and Si2": "4 O at 1.63 to 1.66 Å [SiO₄ tetrahedron, angles 102 to 113°]", "O1, O11, O13, O16, O17, O19, O27, O31, O34 and O42": "2 Al at 1.75 to 1.95 Å (130 to 133° apart), 1 Y at 2.25 to 2.41 Å and 1 Ca at 2.29 to 2.49 Å", "O2, O4, O8, O15, O23, O26, O33, O37, O40, O47 and O48": "1 Al at 1.76 to 1.82 Å, 1 Cr at 1.81 to 1.89 Å (Al–O–Cr 132 to 138°) and 2 Ca at 2.30 to 2.61 Å", "O3, O39 and O45": "1 Si at 1.64 to 1.65 Å, 1 Al at 1.99 to 2.01 Å (Si–O–Al 135°), 1 Ca at 2.37 to 2.39 Å and 1 Y at 2.48 to 2.55 Å", "O5, O7, O24, O35 and O43": "2 Al at 1.73 to 1.90 Å (131 to 134° apart) and 2 Ca at 2.28 to 2.45 Å", "O6, O9, O12, O14, O18, O20, O22, O29 and O41": "1 Al at 1.76 to 1.80 Å, 1 Cr at 1.88 to 1.94 Å (Al–O–Cr 130 to 135°), 1 Y at 2.29 to 2.51 Å and 1 Ca at 2.33 to 2.55 Å", "O10, O21 and O30": "2 Al at 1.75 to 1.94 Å (130° apart) and 2 Y at 2.29 to 2.45 Å", "O25": "2 Al at 1.75 and 1.89 Å (135° apart), 1 Y at 2.27 Å and 1 Ca at 2.57 Å", "O28": "1 Al at 1.77 Å, 1 Cr at 1.97 Å (Al–O–Cr 131°) and 2 Y at 2.33 and 2.45 Å", "O32": "1 Si at 1.66 Å, 1 Cr at 2.02 Å (Si–O–Cr 134°), 1 Ca at 2.37 Å and 1 Y at 2.52 Å", "O36 and O44": "1 Si at 1.64 to 1.65 Å, 1 Cr at 2.01 to 2.02 Å (Si–O–Cr 134 to 135°) and 2 Ca at 2.33 to 2.50 Å", "O38 and O46": "1 Si at 1.63 Å, 1 Al at 1.98 Å (Si–O–Al 135 to 137°) and 2 Ca at 2.36 to 2.52 Å"}, "shortest_distances_of_other_pairs_Å": {"Y–Al": 2.95, "Ca–Al": 2.96, "Ca–Si": 2.97, "Al–Al": 3.29, "Ca–Cr": 3.32, "Al–Cr": 3.33, "Al–Si": 3.34, "Cr–Si": 3.38, "Y–Cr": 3.38, "Ca–Ca": 3.6, "Y–Si": 3.62, "Y–Y": 3.64, "Ca–Y": 3.64, "Si–Si": 3.73}, "lowest_mixture_of_other_formulas": [{"formula": "Y3Al5O12", "space_group": "Ia-3d", "share_of_atoms": 0.333, "formation_energy_eV_per_atom": -3.666, "structure_is_from": "the Materials Project"}, {"formula": "Ca2Al2SiO7", "space_group": "P2_1", "share_of_atoms": 0.3, "formation_energy_eV_per_atom": -3.408, "structure_is_from": "the Materials Project"}, {"formula": "CaCrO4", "space_group": "I4_1/amd", "share_of_atoms": 0.15, "formation_energy_eV_per_atom": -2.456, "structure_is_from": "the Materials Project"}, {"formula": "CaAl2O4", "space_group": "P2_1/m", "share_of_atoms": 0.087, "formation_energy_eV_per_atom": -3.411, "structure_is_from": "the Materials Project"}, {"formula": "CaCr2O4", "space_group": "Pnma", "share_of_atoms": 0.087, "formation_energy_eV_per_atom": -2.708, "structure_is_from": "the Materials Project"}, {"formula": "Al2O3", "space_group": "R-3c", "share_of_atoms": 0.042, "formation_energy_eV_per_atom": -3.397, "structure_is_from": "the Materials Project"}], "energy_above_that_mixture_meV_per_atom": 49}, "notes_on_the_results": {"notes": ["Through its 8 O, each Ca shares edges with 2 to 3 Ca, 1 to 2 Y, 2 to 5 Al, 1 to 3 Cr and 0 to 1 Si, and corners with 2 to 4 Al and 0 to 2 Si. Through its 8 O, each Y shares edges with 3 Ca, 1 Y, 4 to 5 Al and 1 to 2 Cr, and corners with 2 to 4 Al and 0 to 2 Si. Through its 4 to 6 O, each Al shares edges with 0 to 4 Ca and 0 to 3 Y, and corners with 0 to 4 Ca, 0 to 2 Y, 1 to 5 Al (Al–O–Al 130 to 135°), 0 to 3 Cr and 0 to 2 Si. Through its 6 O, each Cr shares edges with 4 to 5 Ca and 1 to 2 Y, and corners with 4 to 6 Al and 0 to 2 Si. Through its 4 O, Si1 shares edges with 2 Ca, and corners with 2 Ca, 2 Y, 2 Al and 2 Cr. Through its 4 O, Si2 shares edges with 2 Ca, and corners with 2 Ca, 2 Y, 3 Al and 1 Cr.", "The formation energy is relative to fcc Ca, hcp Y (ferromagnetic in r²SCAN, unlike the real metal; the moments lower that metal by about 40 meV per Y atom), fcc Al, Cr's fitted energy, diamond Si and O₂'s fitted energy.", "No other structure of this formula was found to lie lower.", "The magnetic order is undecided, since the lowest states are too close to rank with confidence.", "Occupations of the d shells' natural orbitals, out of 1 for each spin, with U = 1 eV on Cr: Cr1, majority 0.97, 0.48, 0.47, 0.40, 0.38 and minority 0.39, 0.38, 0.26, 0.25, 0.18; Cr2, majority 0.97, 0.48, 0.47, 0.40, 0.38 and minority 0.39 × 2, 0.26 × 2, 0.18; Cr3, majority 0.98 × 2, 0.42, 0.35, 0.33 and minority 0.34, 0.30, 0.19, 0.14, 0.13; Cr4, majority 0.98 × 2, 0.42, 0.36, 0.33 and minority 0.33, 0.30, 0.19, 0.14, 0.13.", "The electrons with a U may settle in several states, and this is the lowest that a search found in this cell.", "The band gap is indirect, from the zone-boundary point k = (0.5, −0.5, 0.5) to Γ. Both edges of the gap belong to the majority spin. The least direct gap within one spin lies at the zone-boundary point k = (0, 0.5, 0). Here k is in the reciprocal axes of the conventional cell.", "In our tests on oxides of tetravalent or pentavalent Cr, so narrow a gap in r²SCAN with a U was typically a quarter of HSE06's. So it may be several times too narrow, though the only one that we could set against measurement was too wide."]}, "run_times": {"relaxation_and_ground_state": ["The learned potential PET-OMat, first guess at the structure, which DFT may not use (80 atoms): 18 s on 4 vCPUs (Intel Xeon).", "r²SCAN+U single point, 4 runs (80 atoms, spin-polarised): from 77 s (8 k-points, light settings) to 3.7 min (18 k-points) on 4 vCPUs, summing to 7.9 min.", "r²SCAN+U single point, 56 runs: from 28 s (80 atoms, 8 k-points, spin-polarised, light settings) to 21 min (160 atoms, 32 k-points, spin-polarised) on 16 vCPUs, summing to 4.9 h.", "r²SCAN+U single point, 3 runs (80 atoms, spin-polarised): from 8 s (3×3×3 k-mesh, light settings) to 10 s (18 k-points) on one H100 GPU, summing to 26 s.", "r²SCAN+U search for the lowest filling of the orbitals (80 atoms, 8 k-points, spin-polarised, light settings): 5.3 min on one H100 GPU.", "r²SCAN+U search for the lowest filling of the orbitals (80 atoms, 8 k-points, spin-polarised, light settings): 79 s on 16 vCPUs (AMD EPYC).", "r²SCAN+U relaxation (80 atoms, 48 k-points, spin-polarised, 10 steps): 9.6 min on 16 vCPUs (AMD EPYC).", "r²SCAN+U single point with band energies (80 atoms, 4×4×4 k-mesh, bands at 125 k-points, spin-polarised): 11 min on 16 vCPUs (AMD EPYC).", "r²SCAN+U single point with band energies (80 atoms, 4×4×4 k-mesh, bands at 53 k-points, spin-polarised): 15 s on one H100 GPU.", "Together these used 85 vCPU-hours and 6.0 min of an H100."]}}